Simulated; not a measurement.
{"formula": "Cu0.75Ag0.25AlSe2", "space_group": "I-42d", "property": "random alloy", "of": {"alloy": "Cu1-xAgxAlSe2", "x": 0.25}, "method": {"name": "r²SCAN on a special quasirandom cell of 96 atoms, at 0 K and without the entropy of mixing; the gap is HSE06's without spin–orbit coupling, self-consistent on one k-point, plus what a dense mesh adds in the end members, and with degenerate band edges averaged", "program": "The DFT code, and icet 4.0 for the arrangement", "known_error": "In our tests on 14 alloys of tetrahedral semiconductors, the gap (with spin–orbit coupling, where that was calculated) was on average 0.2 eV narrower than the measured one (mostly at low temperature); outside the nitrides the bowing was on average 0.1 eV off, and usually too small; and six alloys' interaction parameters lay on average 0.03 eV from those fitted to phase diagrams, usually above."}, "notes": ["The gap with spin–orbit coupling is HSE06's, less the 0.02 eV that the coupling takes from the end members' gaps in r²SCAN, in proportion.", "The distances are means over each shared site's 4 nearest atoms.", "The formation energy is relative to fcc Ag, fcc Cu, fcc Al and trigonal Se."], "values": {"band_gap_eV": 2.23, "band_gap_with_spin_orbit_eV": 2.21, "gap_type": "direct", "valence_top_at": "Γ", "conduction_bottom_at": "Γ", "bowing_at_this_x_eV": 0.32, "end_members_gaps_in_this_structure_eV": {"CuAlSe2": 2.28, "AgAlSe2": 2.31}, "mixing_energy_meV_per_atom": 7.2, "interaction_parameter_eV_per_shared_site": 0.154, "formation_energy_eV_per_atom": -0.743, "density_g_per_cm3": 4.83, "volume_Å3_per_atom": 22.33, "volume_above_vegards_law_percent": -0.1, "mean_nearest_neighbour_distances_Å": {"Cu–Se": 2.43, "Ag–Se": 2.62}}, "structure": {"cell": {"a": 5.68, "c": 11.072}, "sites": [[{"Cu": 0.75, "Ag": 0.25}, "4a", 0, 0, 0], ["Al", "4b", 0, 0, 0.5], ["Se", "8d", 0.2613, 0.25, 0.125]], "relaxed_in": "r²SCAN", "starting_structure": "one between the relaxed CuAlSe2 and AgAlSe2, both begun in the structure of CuAlSe2, which is a measured one from the Crystallography Open Database"}, "ground_state": {"method": "r²SCAN", "program": "dft", "energy_above_hull_meV_per_atom": 7}, "notes_on_the_results": {"notes": ["The structure is the supercell's average, in CuAlSe2's symmetry, and the atoms lie up to 0.21 Å from its sites. A learned potential took the relaxation's first steps, and DFT finished it."]}, "run_times": {"this_property": ["r²SCAN single point, 2 runs (8 atoms): 6 s (245 k-points) and 9 s (75 k-points, spin-polarised) on 4 vCPUs.", "r²SCAN relaxation (8 atoms, 75 k-points, 4 steps): 11 s on 4 vCPUs (Intel Xeon Platinum 8488C).", "r²SCAN single point with band energies, 2 runs (8 atoms, 75 k-points): 7 s (bands at 38 k-points) and 8 s (bands at 11 k-points) on 4 vCPUs.", "The learned potential PET-MAD, first guess at the structure, which DFT may not use (8 atoms): 11 s on 4 vCPUs (AMD EPYC).", "r²SCAN single point, 5 runs (8 atoms): from 13 s (75 k-points, spin-polarised) to 15 s (96 k-points) on 4 vCPUs (AMD EPYC), summing to 69 s.", "r²SCAN relaxation, 2 runs (8 atoms): 11 s (32 k-points, 5 steps) and 13 s (75 k-points, 4 steps) on 4 vCPUs (AMD EPYC).", "r²SCAN relaxation (96 atoms, 2×2×2 k-mesh, 4 steps): 2.1 min on 16 vCPUs (AMD EPYC).", "r²SCAN single point with band energies, 4 runs (8 atoms): from 9 s (75 k-points, bands at 3 k-points) to 16 s (75 k-points, bands at 49 k-points) on 4 vCPUs (AMD EPYC), summing to 43 s.", "r²SCAN single point with band energies (96 atoms, 1 k-point, bands at 1 k-point): 26 s on 16 vCPUs (AMD EPYC).", "The learned potential PET-MAD, relaxations of the shaken end members, with the choice of their supercell (96 atoms): 63 s on 4 vCPUs (AMD EPYC).", "HSE06 single point with band energies, 4 runs (8 atoms, bands at 4 k-points): from 19 s (12 k-points) to 30 s (5×5×5 k-mesh) on 16 vCPUs (AMD EPYC), summing to 95 s.", "icet and the learned potential PET-MAD, search for a special quasirandom structure, and its relaxation to start DFT from (96 atoms): 67 s on 4 vCPUs (AMD EPYC).", "r²SCAN+SOC single point with band energies, 2 runs (8 atoms, 12 k-points, bands at 4 k-points): 22 to 23 s each on 4 vCPUs (AMD EPYC).", "HSE06 single point with unfolded bands (96 atoms, 1 k-point, bands at 1 k-point): 19 min on 32 vCPUs (AMD EPYC).", "Together these used 12 vCPU-hours.", "Its runs, timed or not, include those on its pure end members."]}}